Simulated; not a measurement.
{"formula": "PtGe2", "space_group": "Pnnm", "property": "surface energy and work function", "of": {"face": "(1 1 0)", "termination": "Ge, with Ge at 1.07 Å and 2 Pt at 1.94 Å beneath it as cut"}, "method": {"name": "r²SCAN on a slab", "program": "dft", "known_error": "In our r²SCAN tests, work functions were 0.2 eV too low on average and up to 0.7 (37 faces of 16 crystals), and five elements' mean surface energies within 21% of measurement; compounds' are untested."}, "notes": ["The surface stress is rough: in our test on one face of a metal, it went from 0.8 to 1.9 N/m with the mesh and the thickness.", "The cut breaks 8.0 Ge–Ge (2.50 Å) and 8.0 Pt–Ge (2.52 Å) bonds per nm², for the two new faces together.", "The slab is bare and stoichiometric. A learned potential (PET-OMat) chose its cut and starting positions, from which r²SCAN relaxed it. A reconstruction may have been missed, and no other thickness was tried.", "The values leave out spin–orbit coupling."], "caution": "Some of these results are doubtful; see the notes after them.", "values": {"surface_energy_J_per_m2": 0.99, "work_function_eV": 4.44, "tensile_surface_stress_averaged_over_directions_N_per_m": -0.2, "outer_atoms_move_out_from_slab_middle_A": {"Ge": -0.65}}, "structure": {"cell": {"a": 5.768, "b": 6.227, "c": 2.958}, "sites": [["Pt", "2a", 0, 0, 0], ["Ge", "4g", 0.1679, 0.3731, 0]], "relaxed_in": "r²SCAN", "starting_structure": "a measured one from the Crystallography Open Database", "slab": {"atoms": 24, "thickness_A": 16.9, "surface_cell": {"a": 2.96, "b": 8.49, "gamma": 90.0}}}, "ground_state": {"method": "r²SCAN", "program": "dft", "energy_above_hull_meV_per_atom": 16, "magnetic_order": "none"}, "notes_on_the_results": {"notes": ["Relaxing forms new Pt–Ge bonds of 2.73 Å in place of severed ones.", "It moves Ge atoms by up to 1.2 Å, so the values are of a face that has rearranged, and may no longer end as it was cut.", "The remaining notes are on the crystal's structure and ground state.", "Learned potentials relaxed some other structures of this formula and put them higher, and DFT didn't calculate them, so one may still be lower."]}, "run_times": {"this_property": ["The learned potential PET-OMat, first guess at the structure, which DFT may not use (6 atoms): 8 s on 4 vCPUs (Intel Xeon).", "The learned potential PET-OMat, screening and relaxations of candidate slabs, 3 runs (at most 112 atoms): from 20 s (1 face) to 2.2 min (14 faces) on 16 vCPUs (Intel Xeon), summing to 3.2 min.", "r²SCAN relaxation in a fixed cell, 3 runs (cell with vacuum): from 84 s (18 atoms, 91 k-points, 3 steps) to 1.9 min (30 atoms, 36 k-points, 4 steps) on 16 vCPUs (AMD EPYC), summing to 4.8 min.", "r²SCAN single point, 6 runs: from 8 s (6 atoms, 2,090 k-points) to 45 s (30 atoms, 81 k-points, cell with vacuum) on 16 vCPUs (AMD EPYC), summing to 2.9 min.", "Together these used 2.9 vCPU-hours.", "These runs were for 3 cuts of its faces together."]}}